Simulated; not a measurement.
{"formula": "RbCaCuH4", "space_group": "P2_1/m", "property": "refractive index and optical absorption", "method": {"name": "r²SCAN by independent particles, moved to HSE06's gap, without excitons, local fields, phonons or spin–orbit coupling", "program": "dft", "known_error": "In our tests on 54 crystals with direct gaps over 1.2 eV, it missed the refractive index measured below the gap by 3% on average, while Abbe numbers were about a quarter too high, and absorption near the edge was often only half the measured."}, "notes": ["The onsets share the error of HSE06's gap. In our tests on 80 compounds of Cu or Ag, HSE06 missed the measured gap by 0.35 eV on average, and was usually too narrow.", "Coordinates of k are in the reciprocal axes of the conventional cell.", "The remaining notes are on the crystal's structure and ground state.", "The gap in r²SCAN is typically 20 to 30% too narrow, by our tests."], "structure": {"cell": {"a": 5.227, "b": 5.381, "c": 7.696, "beta": 99.03}, "sites": [["Rb", "2e", 0.245, 0.25, 0.4032], ["Ca", "2e", 0.7172, 0.25, 0.9807], ["Cu", "2e", 0.1906, 0.25, 0.8222], ["H", "2e", 0.1881, 0.25, 0.0323], ["H", "2e", 0.9008, 0.25, 0.7156], ["H", "4f", 0.3681, 0.0136, 0.7874]], "relaxed_in": "r²SCAN", "starting_structure": "a guess, made by putting other elements into another crystal's structure, and relaxing or resizing it with learned potentials"}, "values": {"refractive_index_at_long_wavelengths": 1.9, "electronic_permittivity": 3.62, "refractive_index_at_589_nm": 1.98, "refractive_index_at_589_nm_by_polarisation": {"nearly perpendicular to the ab plane": 1.94, "along b": 2.0, "at 8° from a": 2.01}, "birefringence_at_long_wavelengths": 0.052, "birefringence_at_589_nm": 0.066, "abbe_number": 15, "onset_of_direct_absorption_at_1_per_μm_eV": 3.8, "onset_above_band_gap_eV": 0.09, "onset_of_direct_absorption_at_10_per_μm_eV": 4.17, "direct_absorption_at_589_nm_per_μm": 0, "efficiency_of_an_ideal_solar_cell_0.5_μm_thick_by_direct_absorption_percent": 0.3}, "ground_state": {"method": "r²SCAN", "program": "dft", "energy_above_hull_meV_per_atom": 0, "magnetic_order": "none"}, "notes_on_the_results": {"notes": ["Every transition is moved up by 0.85 eV, which makes the least direct gap 3.78 eV, as in HSE06. The band gap in HSE06 is 3.70 eV, and without phonons nothing is absorbed between the two.", "The transition across r²SCAN's least direct gap, at a point near k = (0.34, 0.31, −0.02), is weak: its Kane energy 2|p|²/m is 0.37 eV, as a mean over polarisations. The first transition at that point whose mean Kane energy is 1 eV or more lies 0.97 eV higher.", "Some polarisation reaches 1 per μm at 3.78 eV, and at 4.01 eV all of them do, a spread of 0.24 eV. The first polarisation lies along b and the last at 22° from a, 90° apart.", "Up to 11 eV, the mean ε₂, smoothed by 0.1 eV, has peaks of 4.8 at 4.6 eV, 4.9 at 5.1 eV and 3.6 at 8.8 eV."]}, "run_times": {"this_property": ["HSE06 single point with band energies (14 atoms, 54 k-points, bands at 9 k-points): 17 s on 16 vCPUs (AMD EPYC).", "r²SCAN single point with independent-particle optics (14 atoms, 90 k-points, 45-point k-mesh for the optics, 97 bands, k·p interpolation between the k-points): 44 s on 4 vCPUs (AMD EPYC).", "r²SCAN single point with independent-particle optics (14 atoms, 90 k-points, 1 k-point for the optics, 34 empty bands): 16 s on 4 vCPUs (AMD EPYC).", "Together these used 8.5 vCPU-minutes."]}}